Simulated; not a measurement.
{"formula": "K2CO3", "space_group": "C2/c", "property": "point defect", "of": {"defect": "interstitial Li"}, "method": {"name": "r²SCAN supercell at one k-point, searched from several starting structures in PBEsol, corrected for its size, and set against HSE06's band edges", "program": "VASP 6.6.1, with our DFT code for the band edges and the permittivity, and pydefect 0.10.1 for the correction"}, "notes": ["Charges from +1 to −1 were calculated, in a supercell of 60 atoms whose images lie 9.5 Å apart. There, at one mean-value k-point, away from Γ, VASP relaxed seven defect structures with PBEsol, and then, with r²SCAN, the best at each charge that the defect held. A relaxation stops, often at its first step in the second functional, once it is predicted to gain under 4 meV more in the first or 8 meV in the second, and that gain is counted. One that runs out of steps may have up to 50 meV left. The size correction (after Kumagai and Oba) uses a static permittivity of 5.9 to 7.9 by axis.", "Only its likeliest places were calculated, so a lower one may have been missed. Only the nearest neighbours are listed, so longer bonds may be left out. HSE06 often makes so wide a gap too narrow, by a few tenths of an eV or, in the widest, by over 2 eV, so levels may lie further from one edge or both than is given, and one just inside the true gap may be missed. The edges' error also passes into the formation energies of charged states, and of those with a shallow or localised carrier.", "The remaining notes are on the crystal's structure and ground state.", "The gap in r²SCAN is typically 20 to 30% too narrow, by our tests."], "caution": "Some of these results are doubtful; see the notes after them.", "structure": {"cell": {"a": 5.592, "b": 10.033, "c": 6.752, "beta": 100.83}, "sites": [["K", "4a", 0, 0, 0], ["K", "4e", 0, 0.3344, 0.25], ["C", "4e", 0, 0.6681, 0.25], ["O", "4e", 0, 0.7969, 0.25], ["O", "8f", 0.1719, 0.3959, 0.6872]], "relaxed_in": "r²SCAN", "starting_structure": "a calculated one from the Materials Project"}, "values": {"host_band_gap_eV": 5.79, "stable_charges": [1, 0], "further_charges_may_be_stable": true, "transition_levels": [{"charges": "+1/0", "above_valence_band_eV": 4.98, "below_conduction_band_eV": 0.81}], "formation_energy_with_fermi_level_at_valence_band_top_eV": {"+1": -2.27, "0": 2.71}, "formation_energy_with_fermi_level_in_mid_gap_eV": 0.62, "growth_for_these_energies": {"favours_the_defect": "most", "chemical_potentials_from_elements_at_0_K_eV": {"Li": -1.07}, "in_equilibrium_with": ["elemental K", "solid KC₈ from the Materials Project", "solid Li₂O from the Materials Project"]}, "unpaired_electrons": {"+1": 0, "0": 1}, "capture_of_a_carrier": {"charge_before": 0, "captures": "hole", "zero_phonon_line_eV": 4.98, "relaxation_energy_eV": 3.08, "mean_phonon_energy_meV": null, "huang_rhys_factor": null, "classical_barrier_to_nonradiative_capture_eV": null, "emission_peak_if_radiative_eV": 1.9, "emission_width_at_300_K_eV": 1.24}}, "ground_state": {"method": "r²SCAN", "program": "our DFT code", "energy_above_hull_meV_per_atom": 0, "magnetic_order": "none"}, "notes_on_the_results": {"notes": ["Aligned by the mean electrostatic potential, HSE06's valence-band top lies 0.89 eV below r²SCAN's, and its conduction-band bottom 0.31 eV above r²SCAN's, whose gap is 4.60 eV with the supercell's settings. Unless it is said below, a deep level stays put while those edges move, so its depth changes by that edge's shift.", "At a charge of +1, it has 4 O at 1.91 to 2.04 Å and 1 C at 2.25 Å, and one O atom has moved 0.8 Å towards it. At a charge of 0, with one unpaired electron and 47% of the atoms' spin on one C, it has 4 O at 1.89 to 2.07 Å and 1 C at 1.92 Å. At a charge of −1, it has 4 O at 1.84 to 2.02 Å and 1 C at 1.95 Å.", "From its element at 0 K, whatever else that would form, it costs 1.07 eV less.", "At a charge of 0 the defect can capture a hole from the valence-band top, which frees 4.98 eV. The atoms then rearrange, by 10.5 amu^½ Å in mass-weighted distance, and give 3.08 eV to phonons, so the emission peaks at 1.90 eV. Of that relaxation, 0.54 eV is the correction for the cell's size, mostly for the ions' polarisation beyond it. The motion and its forces are only those within the cell. An atom moves by 1.5 Å or more, so that distance is too long if a like site lies nearer. By the forces that set off that motion, the phonons' mean energy is 83 meV, and so the Huang–Rhys factor is 37. That makes the band 1.19 eV wide at half its height in the cold, and 1.24 eV at 300 K. The two states' parabolas cross 0.29 eV up, which is the classical barrier to capture without light. Any error in HSE06's gap passes into these energies. One pair of parabolas doesn't describe so long a move, so the phonons' energy, the Huang–Rhys factor and the barrier can't be trusted. The hole is taken from its band's edge, though by this method it first traps itself in this crystal, by 0.92 eV, which would lower the zero-phonon line by as much. In our tests in GaN, this method's emission peaks were 0.15 to 0.9 eV too low.", "At a charge of −1 the defect has more electrons than its kind usually holds. The extra electrons may be trapped on the host's atoms beside it, and no run shows whether they would be lower if trapped far away.", "A charge more negative than 0 would be unusual for this defect, and isn't counted. Whether a charge more negative than 0 is stable isn't known, since that turns on an energy that this method can't give.", "These numbers aren't settled, and are only for information. With the Fermi level at the valence-band top, the formation energy came out at 7.75 eV at a charge of −1. Counted from the valence-band top, the runs put the level (0/−1) at 5.04 eV.", "O₂ is taken as no richer than at 1000 K and 1 bar, and all else is at 0 K. With the Fermi level less than 2.27 eV above the valence-band top its energy is below zero, so it would form until it had pushed the Fermi level back.", "Another form of this crystal is 2 meV per atom lower, so this one may be unstable to a distortion that this supercell can't hold."], "on_the_method": {"known_error": "This sort of defect wasn't checked systematically, but donors' levels deeper than 0.1 eV were 0.4 eV from measured ones on average, and anion vacancies' 0.6 eV; formation energies were 0.5 eV off for Schottky and Frenkel pairs, nearly all in halides, and a like calculation of neutral oxygen vacancies was 0.8 eV off."}}, "run_times": {"this_property": ["Our DFT code, r²SCAN single point (12 atoms, 48 k-points): 5 s on 4 vCPUs (AMD EPYC).", "Our DFT code, HSE06 single point with band energies (12 atoms, 30 k-points, bands at 1 k-point): 27 s on 16 vCPUs (AMD EPYC).", "Our DFT code, r²SCAN single point with band energies (12 atoms, 108 k-points, bands at 4 k-points): 6 s on 4 vCPUs (AMD EPYC).", "Our DFT code, r²SCAN DFPT Γ-point phonons, permittivity and Born charges with their ground state (12 atoms, 48 k-points, further k-points of its own for the field's response): 20 s on 16 vCPUs (AMD EPYC).", "pydefect, finite-size charge corrections, 9 runs: 2 to 3 s each on 4 vCPUs (AMD EPYC), summing to 24 s.", "Its runs, timed or not, include those on the perfect crystal, and any on an element, but not those behind its hull of competing phases."]}}